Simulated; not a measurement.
{"series": "A free film of a compound in the phase zinc blende (F-43m) with (110) faces, 10 layers of cations thick, at its crystal's own lattice, bare", "what_changes": "the compound", "about": "These values are gathered from the members' own records, and the series may have further members that aren't given here. A pair of members is compared in the methods that have both. The methods disagree on it if two put it in opposite orders, each by more than any stated margin, and it's otherwise too close to tell if one is within that margin. Signs are counted likewise. A percentage is null where the mean size is within the margin. Agreement between methods doesn't show that they're right.", "quantities": [{"quantity": "the mean surface energy of its two faces, in J/m²", "methods_and_checks": ["Single points, in VASP unless another code is named, on r²SCAN+rVV10 structures that the learned potential PET-MAD searched, at 0 K with static nuclei. One-shot HSE06 is HSE06's energy and levels on r²SCAN+rVV10's orbitals, without self-consistency. r²SCAN+rVV10's bare surface energies, as means over Wulff shapes, against 17 measured on oxides, nearly all by calorimetry on powders: 28% off on average (our mark is 25%), and 7 are too large in size; the changes between them are 79% off (mark 50%), and 37 of 49 go the right way. This missed our marks. The measurements disagree too: monoclinic ZrO2 has 3.45 J/m² by its heat of solution (Radha et al., 2009), and 1.93 by that of adsorbing water (Drazin and Castro, 2015). r²SCAN+rVV10's shifts of the outer atoms, against 18 from diffraction on TiO2, Al2O3, MgO and ZnO: 64% off on average (our mark is 40%), and 12 are too large in size; 16 of 18 have the right sign. This missed our marks. A search with twice the effort, from another seed, found a lower form, by over 0.02 J/m², in 0 of 40 bare films that keep their phase. The largest gain was 0.00 J/m², or 0% of their mean surface energy. The records give the forms so found, but a film with no such start may have missed as much."], "members": [{"member": "AlN", "r²SCAN+rVV10": 2.749, "r²SCAN": 2.548, "PBEsol": 2.459, "LDA": 2.594, "one-shot HSE06": 2.461, "HSE06": 2.454}, {"member": "GaN", "r²SCAN+rVV10": 2.259, "r²SCAN": 2.029, "PBEsol": 1.938, "LDA": 2.122, "one-shot HSE06": 1.937, "PBEsol in Quantum ESPRESSO": 1.944}, {"member": "ZnO", "r²SCAN+rVV10": 1.34, "r²SCAN": 1.155, "PBEsol": 1.036, "LDA": 1.199, "one-shot HSE06": 1.026}], "agreement": {"margin": 0.02, "all methods": {"on_each_member's_sign": {"agree": 3, "disagree": 0}, "on_each_pair's_order": {"agree": 3, "disagree": 0}}, "r²SCAN against r²SCAN+rVV10": {"on_each_member's_sign": {"agree": 3, "disagree": 0}, "on_each_pair's_order": {"agree": 3, "disagree": 0}, "mean_difference": -0.205, "mean_absolute_difference_as_percent_of_the_mean_size": 9.7, "mean_absolute_difference_in_changes_between_members_as_percent_of_their_mean_size": 3.2}, "PBEsol against r²SCAN+rVV10": {"on_each_member's_sign": {"agree": 3, "disagree": 0}, "on_each_pair's_order": {"agree": 3, "disagree": 0}, "mean_difference": -0.305, "mean_absolute_difference_as_percent_of_the_mean_size": 14.4, "mean_absolute_difference_in_changes_between_members_as_percent_of_their_mean_size": 2.2}, "LDA against r²SCAN+rVV10": {"on_each_member's_sign": {"agree": 3, "disagree": 0}, "on_each_pair's_order": {"agree": 3, "disagree": 0}, "mean_difference": -0.144, "mean_absolute_difference_as_percent_of_the_mean_size": 6.8, "mean_absolute_difference_in_changes_between_members_as_percent_of_their_mean_size": 1.3}, "one-shot HSE06 against r²SCAN+rVV10": {"on_each_member's_sign": {"agree": 3, "disagree": 0}, "on_each_pair's_order": {"agree": 3, "disagree": 0}, "mean_difference": -0.308, "mean_absolute_difference_as_percent_of_the_mean_size": 14.6, "mean_absolute_difference_in_changes_between_members_as_percent_of_their_mean_size": 2.4}}}, {"quantity": "the film's energy over the compound's usual crystal, in meV per cation", "methods_and_checks": ["Single points, in VASP unless another code is named, on r²SCAN+rVV10 structures that the learned potential PET-MAD searched, at 0 K with static nuclei. One-shot HSE06 is HSE06's energy and levels on r²SCAN+rVV10's orbitals, without self-consistency. r²SCAN+rVV10's bare surface energies, as means over Wulff shapes, against 17 measured on oxides, nearly all by calorimetry on powders: 28% off on average (our mark is 25%), and 7 are too large in size; the changes between them are 79% off (mark 50%), and 37 of 49 go the right way. This missed our marks. The measurements disagree too: monoclinic ZrO2 has 3.45 J/m² by its heat of solution (Radha et al., 2009), and 1.93 by that of adsorbing water (Drazin and Castro, 2015). r²SCAN+rVV10's shifts of the outer atoms, against 18 from diffraction on TiO2, Al2O3, MgO and ZnO: 64% off on average (our mark is 40%), and 12 are too large in size; 16 of 18 have the right sign. This missed our marks. A search with twice the effort, from another seed, found a lower form, by over 0.02 J/m², in 0 of 40 bare films that keep their phase. The largest gain was 0.00 J/m², or 0% of their mean surface energy. The records give the forms so found, but a film with no such start may have missed as much."], "members": [{"member": "AlN", "r²SCAN+rVV10": 509.4, "r²SCAN": 476.1, "PBEsol": 457.8, "LDA": 481.1, "one-shot HSE06": 464.7, "HSE06": 463.7}, {"member": "GaN", "r²SCAN+rVV10": 417.4, "r²SCAN": 376.6, "PBEsol": 358.3, "LDA": 390.9, "one-shot HSE06": 364.3}, {"member": "ZnO", "r²SCAN+rVV10": 261.5, "r²SCAN": 228.2, "PBEsol": 202.7, "LDA": 231.9, "one-shot HSE06": 209.7}], "agreement": {"margin": 3.0, "all methods": {"on_each_member's_sign": {"agree": 3, "disagree": 0}, "on_each_pair's_order": {"agree": 3, "disagree": 0}}, "r²SCAN against r²SCAN+rVV10": {"on_each_member's_sign": {"agree": 3, "disagree": 0}, "on_each_pair's_order": {"agree": 3, "disagree": 0}, "mean_difference": -35.8, "mean_absolute_difference_as_percent_of_the_mean_size": 9.0, "mean_absolute_difference_in_changes_between_members_as_percent_of_their_mean_size": 3.0}, "PBEsol against r²SCAN+rVV10": {"on_each_member's_sign": {"agree": 3, "disagree": 0}, "on_each_pair's_order": {"agree": 3, "disagree": 0}, "mean_difference": -56.5, "mean_absolute_difference_as_percent_of_the_mean_size": 14.3, "mean_absolute_difference_in_changes_between_members_as_percent_of_their_mean_size": 3.0}, "LDA against r²SCAN+rVV10": {"on_each_member's_sign": {"agree": 3, "disagree": 0}, "on_each_pair's_order": {"agree": 3, "disagree": 0}, "mean_difference": -28.1, "mean_absolute_difference_as_percent_of_the_mean_size": 7.1, "mean_absolute_difference_in_changes_between_members_as_percent_of_their_mean_size": 1.3}, "one-shot HSE06 against r²SCAN+rVV10": {"on_each_member's_sign": {"agree": 3, "disagree": 0}, "on_each_pair's_order": {"agree": 3, "disagree": 0}, "mean_difference": -49.9, "mean_absolute_difference_as_percent_of_the_mean_size": 12.6, "mean_absolute_difference_in_changes_between_members_as_percent_of_their_mean_size": 3.4}}}, {"quantity": "the film's gap, in eV", "methods_and_checks": ["Single points, in VASP unless another code is named, on r²SCAN+rVV10 structures that the learned potential PET-MAD searched, at 0 K with static nuclei. One-shot HSE06 is HSE06's energy and levels on r²SCAN+rVV10's orbitals, without self-consistency. The crystals' ionisation energies in HSE06, one-shot or self-consistent, against 9 from photoemission on oxides and GaN: 7% off on average (our mark is 10%), and 3 are too large in size; the changes between them are 71% off (mark 50%), and 24 of 27 go the right way. This missed our marks. A search with twice the effort, from another seed, found a lower form, by over 0.02 J/m², in 0 of 40 bare films that keep their phase. The largest gain was 0.00 J/m², or 0% of their mean surface energy. The records give the forms so found, but a film with no such start may have missed as much. One-shot gaps are wider than self-consistent ones by 10% in TiO2, 32% in CeO2, and within 5% of them in our other compounds that had both."], "members": [{"member": "AlN", "r²SCAN+rVV10": 3.25, "one-shot HSE06": 4.02, "HSE06": 4.03}, {"member": "GaN", "r²SCAN+rVV10": 1.91, "one-shot HSE06": 2.78}, {"member": "ZnO", "r²SCAN+rVV10": 1.3, "one-shot HSE06": 2.62}], "agreement": {"margin": 0.05, "all methods": {"on_each_member's_sign": {"agree": 3, "disagree": 0}, "on_each_pair's_order": {"agree": 3, "disagree": 0}}, "one-shot HSE06 against r²SCAN+rVV10": {"on_each_member's_sign": {"agree": 3, "disagree": 0}, "on_each_pair's_order": {"agree": 3, "disagree": 0}, "mean_difference": 0.987, "mean_absolute_difference_as_percent_of_the_mean_size": 45.8, "mean_absolute_difference_in_changes_between_members_as_percent_of_their_mean_size": 28.2}}}, {"quantity": "the crystal's ionisation energy through the film's faces, as their mean, in eV", "methods_and_checks": ["Single points, in VASP unless another code is named, on r²SCAN+rVV10 structures that the learned potential PET-MAD searched, at 0 K with static nuclei. One-shot HSE06 is HSE06's energy and levels on r²SCAN+rVV10's orbitals, without self-consistency. The crystals' ionisation energies in HSE06, one-shot or self-consistent, against 9 from photoemission on oxides and GaN: 7% off on average (our mark is 10%), and 3 are too large in size; the changes between them are 71% off (mark 50%), and 24 of 27 go the right way. This missed our marks. A search with twice the effort, from another seed, found a lower form, by over 0.02 J/m², in 0 of 40 bare films that keep their phase. The largest gain was 0.00 J/m², or 0% of their mean surface energy. The records give the forms so found, but a film with no such start may have missed as much. One-shot gaps are wider than self-consistent ones by 10% in TiO2, 32% in CeO2, and within 5% of them in our other compounds that had both."], "members": [{"member": "AlN", "r²SCAN+rVV10": 6.43, "one-shot HSE06": 7.0, "HSE06": 6.88}, {"member": "GaN", "r²SCAN+rVV10": 6.13, "one-shot HSE06": 6.68}, {"member": "ZnO", "r²SCAN+rVV10": 6.19, "one-shot HSE06": 7.24}], "agreement": {"margin": 0.05, "all methods": {"on_each_member's_sign": {"agree": 3, "disagree": 0}, "on_each_pair's_order": {"agree": 2, "disagree": 1}}, "one-shot HSE06 against r²SCAN+rVV10": {"on_each_member's_sign": {"agree": 3, "disagree": 0}, "on_each_pair's_order": {"agree": 2, "disagree": 1}, "mean_difference": 0.723, "mean_absolute_difference_as_percent_of_the_mean_size": 11.6, "mean_absolute_difference_in_changes_between_members_as_percent_of_their_mean_size": 166.7}}}, {"quantity": "the mean surface stress, in N/m", "methods_and_checks": ["Single points, in VASP unless another code is named, on r²SCAN+rVV10 structures that the learned potential PET-MAD searched, at 0 K with static nuclei. One-shot HSE06 is HSE06's energy and levels on r²SCAN+rVV10's orbitals, without self-consistency. It hasn't been checked against measurements. A search with twice the effort, from another seed, found a lower form, by over 0.02 J/m², in 0 of 40 bare films that keep their phase. The largest gain was 0.00 J/m², or 0% of their mean surface energy. The records give the forms so found, but a film with no such start may have missed as much."], "members": [{"member": "AlN", "r²SCAN+rVV10": -0.9}, {"member": "GaN", "r²SCAN+rVV10": -0.53}, {"member": "ZnO", "r²SCAN+rVV10": -0.76}]}]}